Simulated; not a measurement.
{"formula": "HgHfS2", "space_group": "R3m", "property": "electric field gradients and quadrupole couplings", "method": {"name": "r²SCAN+rVV10", "program": "dft", "known_error": "These runs use's own PAW data, which differ from the ground state's."}, "notes": ["The gradients are for atoms at rest. Vzz is the tensor's principal value of largest size. A coupling is the size of eQVzz/h, for the isotope's tabulated quadrupole moment Q (Stone, IAEA, INDC(NDS)-0833, 2021). A site's number counts its element's sites in the structure's order.", "Spin–orbit coupling is left out, which can move the gradients at and beside Hg and Hf. In our tests it moved some heavy elements' by next to nothing, and Bi's in Bi₂Se₃ by over half.", "We haven't compared a gradient at Hg with measurement, so the known error doesn't cover it."], "caution": "The crystal's structure or ground state is in some doubt; see the notes after the results.", "values": {"sites": {"Hg": {"Vzz_1e21_V_per_m2": 4.04, "asymmetry": 0.0, "Vzz_axis": "along c", "isotope": "201Hg", "quadrupole_coupling_size_MHz": 37.8, "highest_NQR_line_MHz": 18.9}, "Hf": {"Vzz_1e21_V_per_m2": -2.56, "asymmetry": 0.0, "isotope": "177Hf", "quadrupole_coupling_size_MHz": 209, "highest_NQR_line_MHz": 44.7}, "S1": {"Vzz_1e21_V_per_m2": 0.46, "asymmetry": 0.0, "isotope": "33S", "quadrupole_coupling_size_MHz": 0.766, "highest_NQR_line_MHz": 0.383}, "S2": {"Vzz_1e21_V_per_m2": 0.21, "asymmetry": 0.0, "isotope": "33S", "quadrupole_coupling_size_MHz": 0.346, "highest_NQR_line_MHz": 0.173}}}, "structure": {"cell": {"a": 3.598, "c": 26.434}, "sites": [["Hg", "3a", 0, 0, 0], ["Hf", "3a", 0, 0, 0.1688], ["S", "3a", 0, 0, 0.5572], ["S", "3a", 0, 0, 0.7803]], "relaxed_in": "r²SCAN+rVV10", "starting_structure": "a calculated one from the Alexandria database"}, "ground_state": {"method": "r²SCAN+rVV10", "program": "dft", "energy_above_hull_meV_per_atom": 47, "magnetic_order": "none"}, "notes_on_the_results": {"notes": ["The remaining notes are on the crystal's structure and ground state.", "The crystal's relaxation began in space group Cm with 4 atoms in the primitive cell, and ended within 0.03 Å of the higher symmetry of space group R3m.", "The crystal's strongest bonds, judged by their lengths, formed layers before its relaxation, and now form a three-dimensional network.", "In r²SCAN+rVV10, a gap as narrow as this crystal's is often half the real one, or less."]}, "run_times": {"this_property": ["r²SCAN+rVV10 single point with electric field gradients (4 atoms, 384 k-points): 27 s on 4 vCPUs (Intel Xeon)."]}}